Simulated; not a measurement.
{"formula": "LaNi12B6", "space_group": "Cmc2_1", "property": "relaxed structure and ground state", "method": {"name": "BEEF-vdW", "program": "VASP 6.6.1", "in_general": "The crystal is relaxed with density functional theory in VASP, a plane-wave PAW code, using BEEF-vdW, a nonlocal van der Waals functional that was trained on molecules, solids and surfaces, with spin. DFT starts from a learned potential's guess (PET-MAD or PET-OMat) where that lies near the starting structure, and from the starting structure too where the guess goes far. A few collinear magnetic orders are tried wherever a moment survives, and the relaxation keeps the starting symmetry unless such an order lowers it. All this is at 0 K, for perfectly ordered crystals, without zero-point energy, spin–orbit coupling or a Hubbard U. VASP gives the energies, forces and stresses, and our own optimiser moves the atoms and the cell, with the stress corrected for the finite cutoff."}, "values": {"volume_Å3_per_atom": 10.55, "density_g_per_cm3": 7.52, "formation_energy_eV_per_atom": -0.366, "band_gap_eV": 0.0, "magnetic_order": "none"}, "structure": {"cell": {"a": 9.657, "b": 7.45, "c": 11.148}, "sites": [["La", "4a", 0, 0.1674, -0.0005], ["Ni", "4a", 0, 0.2229, 0.3997], ["Ni", "4a", 0, 0.4308, 0.5843], ["Ni", "8b", 0.1331, 0.0132, 0.2434], ["Ni", "8b", 0.1327, 0.3274, 0.7647], ["Ni", "8b", 0.1325, 0.3427, 0.225], ["Ni", "8b", 0.1819, 0.1881, 0.5624], ["Ni", "8b", 0.1906, 0.4658, 0.4326], ["B", "4a", 0, 0.1646, 0.6667], ["B", "4a", 0, 0.4858, 0.338], ["B", "8b", 0.2056, 0.1918, 0.3779], ["B", "8b", 0.2134, 0.4629, 0.6137]], "relaxed_in": "BEEF-vdW", "starting_structure": "a measured one from the Crystallography Open Database", "before_relaxation": {"space_group": "Cmc2_1", "cell": {"a": 9.598, "b": 7.414, "c": 11.075}, "sites": [["La", "4a", 0, 0.1672, 0], ["Ni", "4a", 0, 0.2219, 0.3993], ["Ni", "4a", 0, 0.4324, 0.5837], ["Ni", "8b", 0.1322, 0.0126, 0.2455], ["Ni", "8b", 0.1316, 0.3267, 0.7647], ["Ni", "8b", 0.133, 0.3425, 0.225], ["Ni", "8b", 0.182, 0.1872, 0.5621], ["Ni", "8b", 0.1919, 0.4661, 0.4317], ["B", "4a", 0, 0.167, 0.667], ["B", "4a", 0, 0.486, 0.34], ["B", "8b", 0.205, 0.197, 0.376], ["B", "8b", 0.216, 0.457, 0.614]]}}, "measured": ["Measured at an unlisted temperature: a = 9.598 Å, b = 7.414 Å and c = 11.075 Å (Izvestiya Akademii Nauk SSSR, Neorganicheskie Materialy 26, 2220, 1990; COD 1511616). The relaxed volume is 1.8% larger. In the measured cell, the relaxed fractional coordinates put every atom within 0.05 Å of its measured place."], "notes_on_the_results": {"notes": ["Relaxed LaNi₁₂B₆: space group Cmc2_1, 38 atoms in the primitive cell, 10.55 Å³ per atom, 7.52 g/cm³", "Neighbours: La has 6 B at 3.10 to 3.32 Å and 18 Ni at 3.11 to 3.41 Å [4 more B at 3.60 to 3.67 Å]. Ni1 has 3 B (2 at 2.01 and 1 at 2.08 Å), 9 Ni at 2.49 to 2.67 Å and 1 La at 3.11 Å. Ni2 has 3 B (2 at 2.10 and 1 at 2.19 Å), 9 Ni at 2.51 to 2.64 Å and 1 La at 3.14 Å [1 more B at 2.78 Å]. Ni3 has 3 B (1 at 2.03, 1 at 2.08 and 1 at 2.12 Å), 8 Ni at 2.46 to 2.73 Å and 2 La at 3.22 and 3.41 Å. Ni4 has 4 B at 2.01 to 2.11 Å, 8 Ni at 2.49 to 2.63 Å and 1 La at 3.15 Å. Ni5 has 3 B (1 at 2.06, 1 at 2.09 and 1 at 2.16 Å), 9 Ni at 2.46 to 2.64 Å and 1 La at 3.11 Å. Ni6 and Ni7 have 4 B at 2.03 to 2.15 Å, 7 Ni at 2.49 to 2.73 Å and 2 La at 3.24 to 3.38 Å [more Ni from 3.34 Å]. B1, B2, B3 and B4 have 7 Ni at 2.01 to 2.19 Å and 1 La at 3.10 to 3.32 Å.", "Formation energy: −0.366 eV per atom, from double hcp La (space group P6_3/mmc), ferromagnetic fcc Ni (space group Fm-3m) and α-rhombohedral B (space group R-3m).", "Magnetism: no moments. No lower state came from starting with parallel spins.", "Band gap (BEEF-vdW): none, so it is a metal. The density of states at the Fermi level, averaged over about 0.1 eV, is 0.46 per eV per atom."]}, "run_times": {"this_calculation": ["The learned potential PET-OMat, first guess at the structure, which DFT may not use (38 atoms): 15 s on 4 vCPUs (AMD EPYC).", "VASP, BEEF-vdW single point, 4 runs (38 atoms): from 13 min (72 k-points, light settings) to 31 min (144 k-points) on 32 vCPUs (AMD EPYC), summing to 94 min.", "The learned potential PET-OMat, finite-difference Hessian to precondition DFT's relaxation (38 atoms): 16 s on 4 vCPUs (AMD EPYC).", "VASP, BEEF-vdW relaxation (38 atoms, 48 k-points, 7 steps): 70 min on 32 vCPUs (AMD EPYC).", "VASP, BEEF-vdW single point with band energies (38 atoms, 144 k-points, bands at 70 k-points): 75 min on 32 vCPUs (AMD EPYC).", "Together these used 127 vCPU-hours."]}}